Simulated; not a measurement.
{"material": "amorphous SiO₂/largely crystalline HfO₂ with an oxide layer of 50% Ge and 50% Ho", "family": "dipole layers between amorphous silica and largely crystalline hafnia", "design": {"dopant": "Ho", "codopant": "Ge", "share": 50}, "added_cations_1e14_per_cm2": {"Ge": 3.63, "Ho": 3.63}, "method": "Learned potentials made this structure. NEP89 quenched the two films, and PET-MAD relaxed them, and then, with every mass set to 25 u, melted the middle of the stack at 5000 K, held it at 3200 K for 4.5 ps, cooled it to 1400 K in 9 ps and then to 100 K, and relaxed it. r²SCAN in our DFT code at 500 eV (PAW, Γ point, dipole correction) then relaxed it for up to 12 steps, towards 0.12 eV/Å. Atoms tagged 0 stayed where the potentials put them, and those tagged 2 moved as one body. The undoped stacks' and crystalline oxides' values were calculated beforehand in our DFT code, with the same PAW files. A threshold shift is the vacuum step of a blank, which is the same stack with a layer of HfO₂, less this stack's. The learned potential is poor for open 4f shells, so it melted Y in place of Ho, and only the DFT relaxation tells the two apart. There Ho is trivalent, with its 4f electrons held in the core, so their levels are left out of the gap.", "check_against_measurements": "This method missed its check: for six elements, differences between mean shifts were 0.32 V off, where 0.25 was allowed and predicting no change gives 0.44. That supports a large change's direction, and not its size. The other quantities are unchecked. No measured shift was compared for Ge. No measured shift was compared for Ho.", "limits": "There is no silicon channel, gate metal or fixed charge, and the layer was put at the interface by hand. The potentials have no explicit long-range electrostatics. PET-MAD's energies favour large dipoles more than r²SCAN's do, so it probably exaggerates differences between layers. The slab's free faces can set its gap. The melt's height is fixed by an assumed volume for each oxide, which the added thickness mostly repeats.", "note": "This is one small glass. Its step scatters from glass to glass by 0.6 to 1.2 V, depending on the layer, so only the mean of many is a prediction. A state's shares are as our DFT code divides it among the atoms, and another division would give other shares.", "caution": "Some of these results are doubtful; see the notes after them.", "zero_of_the_shifts": "The blank only adds HfO₂ to HfO₂, which should shift nothing, yet its vacuum step lies 0.26 ± 0.05 V from that of the stack with no layer, for an unknown cause. So the zero of these shifts is unsure by about that much, and those from the blank were mostly more negative than the measured ones. This layer's mean shift is negative from the blank and positive from the stack with no layer, so the calculation doesn't show which way it moves a threshold.", "threshold_shift_of_all_cells_V": {"mean": -0.225, "standard_error": 0.069, "cells": 126, "mean_from_the_stack_with_no_layer": 0.033}, "r2SCAN": {"vacuum_step_hafnia_less_silica_eV": -1.634, "slab_gap_eV": 3.476, "highest_filled_state_shares": {"O": 0.95, "Si": 0.03, "Hf": 0.0, "Ge": 0.0, "Ho": 0.01}, "lowest_empty_state_shares": {"O": 0.5, "Si": 0.0, "Hf": 0.31, "Ge": 0.18, "Ho": 0.01}, "threshold_shift_V": 0.109, "largest_force_left_eV_per_angstrom": 0.082, "dopants": {"Ge": {"effective_coordination_number": 4.02, "oxygen_bond_angstrom": 1.78, "share_of_its_oxygens_on_Si": 0.44, "share_of_its_oxygens_on_Hf": 0.56}, "Ho": {"effective_coordination_number": 5.39, "oxygen_bond_angstrom": 2.241, "share_of_its_oxygens_on_Si": 0.68, "share_of_its_oxygens_on_Hf": 0.41}}, "Si_O_Si_bridges": 38, "oxygens_on_one_Si": 21, "O_O_bonds": 0}, "structure_from_the_learned_potentials": {"cell_angstrom": [10.5, 10.5, 29.0], "elements": "O Si Si O O O Si O O O O Si O Si Si O Si Si O O O Si Si O O O O O O O O O Si O O O Si Si O O O Si O O O O Si O Si O Si O O O O Si O O Si Si O O Si Si O O Si O Si O O O Hf O O Hf O O Hf O O O Hf Hf Hf O O Hf O O Hf O O Hf O O O Hf O O O O O O Hf Hf O O O O O O O O O O O Hf Hf O O O O O O Hf Hf O O Hf O O Hf Hf Hf O O O O Hf O Hf Hf Hf O O O O O Ge Ge Ge O Ho O O O Ge O Ho O O Ho Ho O O", "tags": "1101111001111010111110111011011110010100000000110000011001111100100100001221221122211221221112221111111221112112122212211121221222112222211112211111111111111111111111", "positions_angstrom": [[1.328, 2.217, 9.194], [1.791, 7.246, 10.596], [0.545, 3.571, 8.805], [5.295, 8.878, 14.855], [10.328, 4.283, 10.06], [7.227, 2.404, 12.13], [1.958, 5.864, 15.47], [4.433, 6.752, 5.218], [5.133, 9.379, 5.714], [8.269, 1.796, 9.694], [4.876, 5.53, 9.451], [9.759, 5.606, 10.822], [6.984, 6.931, 16.255], [8.955, 9.348, 6.854], [8.305, 3.592, 16.301], [5.259, 4.156, 5.274], [7.646, 8.496, 12.578], [10.212, 9.193, 11.558], [2.326, 4.691, 18.625], [4.314, 9.51, 12.795], [8.982, 6.449, 9.613], [8.358, 6.497, 8.108], [3.696, 9.443, 11.269], [3.695, 1.278, 13.446], [6.015, 0.844, 14.352], [4.256, 7.725, 7.655], [0.728, 6.265, 11.287], [8.842, 5.404, 12.125], [6.817, 6.023, 8.032], [3.449, 5.776, 16.291], [7.191, 10.037, 12.298], [6.498, 7.374, 12.54], [5.813, 10.482, 9.432], [9.848, 2.943, 7.83], [9.446, 10.3, 8.068], [0.686, 6.113, 16.433], [4.066, 5.213, 5.652], [4.635, 10.466, 14.146], [5.896, 3.523, 7.684], [5.955, 1.586, 5.758], [10.474, 4.151, 5.541], [6.244, 3.152, 6.138], [1.408, 8.662, 7.891], [2.59, 8.597, 5.651], [10.284, 9.016, 5.929], [8.441, 7.936, 7.428], [7.009, 2.437, 10.505], [9.851, 0.004, 10.578], [6.064, 0.06, 6.372], [7.864, 3.404, 5.952], [1.165, 8.214, 6.358], [2.559, 4.74, 5.204], [1.379, 4.453, 7.707], [7.335, 9.887, 9.472], [3.903, 2.829, 15.656], [1.242, 4.994, 6.156], [0.971, 6.608, 6.187], [2.512, 6.583, 9.317], [3.069, 1.691, 14.86], [8.683, 0.264, 9.459], [4.927, 9.382, 10.207], [6.842, 3.968, 10.009], [9.262, 3.897, 6.616], [3.867, 6.323, 8.445], [0.842, 8.594, 10.517], [5.434, 0.229, 7.872], [4.122, 8.143, 6.057], [2.658, 10.483, 10.751], [6.134, 4.733, 8.745], [9.126, 5.378, 7.258], [7.634, 10.082, 6.215], [3.843, 5.244, 7.251], [0.611, 0.541, 18.146], [5.632, 7.69, 21.979], [5.631, 10.413, 21.786], [3.788, 6.017, 18.369], [9.132, 7.69, 21.978], [7.384, 5.204, 23.74], [0.397, 5.931, 18.416], [8.72, 4.633, 17.519], [9.134, 10.413, 21.786], [0.381, 2.763, 23.79], [9.132, 3.911, 23.367], [7.286, 0.466, 18.039], [5.012, 4.438, 15.757], [3.881, 5.204, 23.741], [9.13, 2.439, 21.978], [7.216, 5.941, 18.337], [3.881, 8.012, 23.793], [7.382, 2.762, 23.796], [9.142, 8.354, 19.912], [0.136, 2.608, 17.341], [0.023, 4.247, 19.507], [9.133, 9.16, 23.369], [0.382, 8.012, 23.792], [0.383, 10.454, 23.743], [7.904, 2.308, 17.184], [1.989, 3.121, 19.785], [7.302, 1.707, 20.086], [5.546, 7.195, 18.372], [5.409, 4.797, 17.701], [7.334, 6.919, 20.181], [7.057, 4.142, 15.422], [0.381, 5.204, 23.741], [2.133, 3.91, 23.367], [9.535, 9.846, 14.823], [4.105, 2.902, 20.149], [2.122, 7.188, 18.298], [7.382, 10.453, 23.743], [2.338, 1.762, 18.396], [4.002, 9.558, 19.752], [9.134, 5.164, 21.783], [5.315, 5.471, 14.082], [2.133, 10.413, 21.786], [5.633, 5.164, 21.785], [5.633, 2.439, 21.98], [5.594, 1.67, 18.302], [5.633, 3.91, 23.368], [7.382, 6.575, 22.267], [0.376, 1.834, 20.096], [3.859, 6.987, 20.205], [0.405, 7.037, 20.194], [2.133, 2.438, 21.978], [7.41, 9.418, 19.489], [3.882, 2.763, 23.793], [3.882, 1.324, 22.269], [9.086, 2.854, 19.121], [7.383, 8.012, 23.795], [2.131, 5.164, 21.784], [2.132, 9.16, 23.368], [0.25, 9.491, 19.626], [1.673, 4.311, 15.005], [0.381, 6.574, 22.266], [5.633, 9.16, 23.369], [0.381, 1.324, 22.268], [2.132, 7.69, 21.976], [3.882, 10.454, 23.744], [9.152, 0.802, 18.641], [7.126, 4.075, 19.464], [2.127, 8.566, 19.736], [0.08, 10.265, 16.372], [7.381, 1.324, 22.269], [3.882, 6.575, 22.267], [5.623, 8.44, 19.908], [5.73, 9.576, 17.494], [0.099, 9.559, 13.059], [8.304, 8.258, 14.083], [3.099, 7.854, 11.459], [8.77, 1.018, 14.14], [7.319, 1.036, 13.218], [0.592, 3.123, 15.715], [5.847, 2.799, 19.702], [2.339, 6.826, 14.261], [7.571, 5.831, 13.829], [9.095, 7.069, 18.361], [8.881, 8.272, 11.534], [9.476, 3.57, 15.158], [6.513, 8.626, 16.159], [1.462, 1.757, 15.017], [1.315, 0.054, 9.103], [2.121, 9.704, 18.073], [3.654, 0.235, 15.538], [3.898, 0.334, 17.81], [4.292, 7.272, 13.463], [5.761, 1.435, 10.174], [7.884, 9.774, 16.291]]}, "structure_after_r2SCAN": {"cell_angstrom": [10.5, 10.5, 29.0], "elements": "O Si Si O O O Si O O O O Si O Si Si O Si Si O O O Si Si O O O O O O O O O Si O O O Si Si O O O Si O O O O Si O Si O Si O O O O Si O O Si Si O O Si Si O O Si O Si O O O Hf O O Hf O O Hf O O O Hf Hf Hf O O Hf O O Hf O O Hf O O O Hf O O O O O O Hf Hf O O O O O O O O O O O Hf Hf O O O O O O Hf Hf O O Hf O O Hf Hf Hf O O O O Hf O Hf Hf Hf O O O O O Ge Ge Ge O Ho O O O Ge O Ho O O Ho Ho O O", "tags": "1101111001111010111110111011011110010100000000110000011001111100100100001221221122211221221112221111111221112112122212211121221222112222211112211111111111111111111111", "positions_angstrom": [[1.326, 2.212, 9.168], [1.809, 7.281, 10.534], [0.545, 3.571, 8.805], [5.421, 8.898, 14.706], [10.359, 4.292, 10.064], [7.263, 2.472, 12.106], [2.116, 5.913, 15.189], [4.433, 6.752, 5.218], [5.133, 9.379, 5.714], [8.291, 1.835, 9.684], [4.876, 5.532, 9.452], [9.802, 5.634, 10.79], [7.201, 6.999, 16.012], [8.955, 9.348, 6.854], [8.475, 3.666, 16.01], [5.259, 4.156, 5.274], [7.692, 8.588, 12.429], [10.28, 9.235, 11.456], [2.579, 4.846, 18.41], [4.344, 9.533, 12.708], [9.011, 6.462, 9.594], [8.358, 6.497, 8.108], [3.709, 9.485, 11.189], [3.948, 1.354, 13.262], [6.173, 0.828, 14.328], [4.256, 7.725, 7.655], [0.748, 6.326, 11.254], [8.9, 5.455, 12.095], [6.817, 6.023, 8.032], [3.606, 5.829, 16.008], [7.224, 10.128, 12.181], [6.56, 7.457, 12.373], [5.846, 10.521, 9.42], [9.848, 2.943, 7.83], [9.446, 10.3, 8.068], [0.869, 6.171, 16.174], [4.066, 5.213, 5.652], [4.776, 10.489, 14.012], [5.896, 3.523, 7.684], [5.955, 1.586, 5.758], [10.474, 4.151, 5.541], [6.244, 3.152, 6.138], [1.408, 8.662, 7.891], [2.59, 8.597, 5.651], [10.284, 9.016, 5.929], [8.441, 7.936, 7.428], [7.03, 2.475, 10.49], [9.914, 0.075, 10.535], [6.064, 0.06, 6.372], [7.864, 3.404, 5.952], [1.165, 8.214, 6.358], [2.559, 4.74, 5.204], [1.379, 4.453, 7.707], [7.365, 9.931, 9.459], [4.03, 2.85, 15.49], [1.242, 4.994, 6.156], [0.971, 6.608, 6.187], [2.5, 6.559, 9.282], [3.219, 1.738, 14.631], [8.712, 0.308, 9.445], [4.959, 9.411, 10.166], [6.867, 4.002, 10.002], [9.262, 3.897, 6.616], [3.867, 6.323, 8.445], [0.882, 8.632, 10.414], [5.434, 0.229, 7.872], [4.122, 8.143, 6.057], [2.67, 10.526, 10.68], [6.134, 4.733, 8.745], [9.126, 5.378, 7.258], [7.634, 10.082, 6.215], [3.843, 5.244, 7.251], [0.843, 0.659, 17.897], [5.882, 7.861, 21.685], [5.88, 10.584, 21.492], [4.008, 6.168, 18.06], [9.381, 7.861, 21.684], [7.633, 5.375, 23.446], [0.654, 6.052, 18.155], [8.898, 4.717, 17.209], [9.384, 10.584, 21.492], [0.63, 2.934, 23.496], [9.381, 4.082, 23.073], [7.514, 0.583, 17.796], [5.15, 4.458, 15.522], [4.13, 5.375, 23.447], [9.379, 2.61, 21.684], [7.445, 6.039, 18.054], [4.13, 8.183, 23.499], [7.631, 2.933, 23.502], [9.375, 8.461, 19.613], [0.349, 2.704, 17.073], [0.252, 4.36, 19.202], [9.382, 9.331, 23.075], [0.632, 8.183, 23.498], [0.632, 10.626, 23.449], [8.116, 2.378, 16.895], [2.228, 3.235, 19.496], [7.536, 1.839, 19.8], [5.782, 7.3, 18.079], [5.594, 4.898, 17.425], [7.574, 7.048, 19.886], [7.198, 4.196, 15.17], [0.63, 5.376, 23.447], [2.382, 4.081, 23.073], [9.696, 9.878, 14.672], [4.334, 2.968, 19.888], [2.354, 7.338, 17.979], [7.631, 10.624, 23.449], [2.57, 1.901, 18.103], [4.235, 9.709, 19.482], [9.383, 5.335, 21.489], [5.435, 5.535, 13.89], [2.382, 10.584, 21.492], [5.882, 5.335, 21.49], [5.882, 2.61, 21.686], [5.82, 1.791, 18.028], [5.882, 4.082, 23.074], [7.631, 6.746, 21.973], [0.616, 1.963, 19.814], [4.093, 7.138, 19.905], [0.662, 7.168, 19.908], [2.382, 2.61, 21.684], [7.657, 9.538, 19.241], [4.131, 2.934, 23.499], [4.131, 1.495, 21.975], [9.322, 2.97, 18.817], [7.632, 8.183, 23.5], [2.38, 5.335, 21.49], [2.382, 9.331, 23.074], [0.481, 9.607, 19.361], [1.843, 4.365, 14.724], [0.63, 6.745, 21.972], [5.882, 9.332, 23.075], [0.63, 1.495, 21.974], [2.381, 7.862, 21.682], [4.131, 10.625, 23.45], [9.378, 0.921, 18.38], [7.337, 4.199, 19.172], [2.366, 8.695, 19.451], [0.282, 10.326, 16.169], [7.63, 1.496, 21.975], [4.131, 6.746, 21.972], [5.85, 8.579, 19.594], [5.929, 9.67, 17.296], [0.24, 9.543, 12.943], [8.357, 8.351, 13.926], [3.134, 7.896, 11.357], [8.929, 1.043, 13.981], [7.427, 1.088, 13.149], [0.754, 3.184, 15.422], [6.076, 2.917, 19.42], [2.446, 6.891, 13.99], [7.638, 5.976, 13.716], [9.337, 7.161, 18.076], [8.93, 8.356, 11.402], [9.643, 3.622, 14.875], [6.691, 8.694, 15.958], [1.611, 1.815, 14.718], [1.337, 0.074, 9.046], [2.359, 9.843, 17.818], [3.741, 0.267, 15.335], [4.119, 0.474, 17.559], [4.408, 7.318, 13.281], [5.785, 1.473, 10.159], [8.086, 9.807, 16.121]]}, "notes_on_the_results": {"known_limit": "Where our DFT code holds a lanthanide's 4f shell in the core, it uses pslibrary's PAW files with an added f projector. That projector was set by agreement with VASP, so a repeat in VASP isn't wholly independent. "}, "run_times": ["melt and quench of 2 cells with the learned potential PET-MAD, 64 runs (166 atoms): 2,345 to 5,804 s each on 4 vCPUs (AMD EPYC, Intel Xeon).", "r²SCAN relaxation in our DFT code, 127 runs (166 atoms): 104 to 1,293 s each on 16 vCPUs (AMD EPYC, Intel Xeon).", "HSE06 single point in our DFT code, 4 runs (166 atoms): 643 to 992 s each on 16 vCPUs (AMD EPYC)."]}